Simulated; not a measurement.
{"material": "amorphous Si₈₃Ca₁₇ oxynitride with 5% N", "nominal_atomic_percent": {"Ca": 6.1, "N": 3.2, "O": 60.89, "Si": 29.8}, "how_its_cells_were_made": "The learned potential PET-MAD-S 1.6 cooled 6 melts of about 100 atoms (starting temperature 4100 to 4400 K) at 90 to 96 K/ps, with its pressure corrected to DFT's, to 45% of their starting temperature, and then to 300 K in a few ps. VASP, in r²SCAN+rVV10 without spin, then relaxed each glass's atoms and volume at 0 K. Springs kept the hot anions from pairing. So fast a quench leaves more disorder than a real glass has, and the composition may really crystallise or unmix.", "cell": "Number 1 of 6. One cell's values scatter about the glass's.", "atoms_in_the_cell": {"Ca": 6, "N": 4, "O": 62, "Si": 31}, "structure": {"method": "A learned potential's quench, last relaxed in r²SCAN+rVV10 by our DFT code.", "cubic_cell_side_angstrom": 11.308, "positions_angstrom": {"Ca": [[6.47, 3.43, 6.93], [3.29, 10.16, 6.95], [10.08, 5.48, 0.89], [6.68, 1.41, 1.48], [8.89, 9.02, 5.76], [0.97, 8.5, 3.66]], "N": [[8.47, 2.26, 6.68], [4.03, 1.77, 4.18], [5.38, 0.07, 11.03], [0.11, 6.16, 6.97]], "O": [[7.05, 0.48, 8.97], [2.99, 4.7, 10.28], [6.36, 3.37, 2.4], [4.68, 7.77, 7.16], [9.41, 1.87, 9.14], [5.25, 4.05, 4.79], [4.06, 1.56, 1.5], [2.9, 4.44, 3.62], [0.36, 0.98, 0.98], [6.65, 7.11, 8.81], [9.22, 9.22, 0.71], [4.78, 1.73, 6.74], [0.69, 10.7, 8.09], [10.14, 4.28, 2.59], [5.82, 5.97, 3.06], [3.72, 2.2, 10.39], [9.32, 6.32, 8.83], [7.28, 4.53, 8.95], [7.22, 9.52, 10.31], [10.84, 11.09, 3.16], [7.49, 7.81, 2.15], [2.9, 5.91, 8.04], [0.55, 5.35, 9.45], [10.1, 4.04, 7.95], [2.96, 9.44, 4.76], [2.52, 1.13, 7.59], [7.68, 5.69, 6.8], [10.25, 7.32, 2.11], [9.16, 2.26, 4.04], [5.03, 10.75, 5.38], [9.64, 6.33, 5.08], [9.18, 9.27, 3.44], [8.1, 5.08, 0.07], [0.87, 1.32, 9.77], [10.84, 4.0, 5.17], [11.16, 8.67, 5.87], [3.02, 3.43, 6.03], [5.39, 8.55, 3.74], [4.44, 10.76, 2.88], [8.88, 11.26, 5.01], [7.19, 8.91, 7.0], [6.69, 1.5, 4.93], [7.63, 4.64, 4.44], [2.65, 0.0, 11.25], [2.03, 0.37, 2.87], [2.61, 7.16, 2.94], [8.16, 0.19, 2.45], [8.63, 0.3, 11.05], [7.41, 2.53, 10.71], [2.16, 8.09, 6.97], [0.93, 6.15, 4.46], [4.5, 3.46, 8.39], [0.51, 10.13, 10.64], [3.37, 6.27, 5.42], [5.28, 9.67, 8.69], [7.37, 7.29, 4.71], [2.0, 3.42, 8.24], [11.19, 1.75, 7.27], [5.51, 4.23, 10.8], [0.36, 2.29, 3.36], [9.62, 9.86, 9.38], [0.18, 8.26, 8.6]], "Si": [[9.77, 2.47, 7.67], [9.22, 10.92, 3.4], [7.76, 6.0, 8.42], [8.12, 1.31, 9.88], [5.17, 1.08, 5.3], [0.54, 0.91, 2.59], [0.98, 1.03, 8.18], [8.69, 10.0, 10.74], [11.22, 9.74, 9.19], [4.4, 9.74, 4.15], [6.04, 8.38, 7.91], [10.4, 3.27, 3.74], [6.46, 7.42, 3.34], [9.04, 8.33, 2.07], [7.12, 4.16, 10.59], [0.53, 7.84, 7.05], [3.58, 0.82, 2.85], [6.27, 4.45, 3.51], [3.73, 3.44, 4.59], [4.22, 3.67, 10.02], [4.01, 0.89, 11.3], [8.09, 5.95, 5.24], [2.54, 6.02, 4.0], [8.33, 1.52, 5.23], [11.06, 5.57, 5.4], [1.09, 0.31, 11.01], [6.13, 10.63, 9.78], [10.65, 5.47, 8.33], [3.32, 6.93, 6.88], [2.06, 4.86, 8.97], [3.33, 2.65, 7.42]]}}, "density": {"method": "The volume that VASP's r²SCAN+rVV10 gave after the learned potential's quench.", "known_error": "It was 4% from the measured density (root mean square) in 45 oxide glasses and dense films.", "g_per_cm3": 2.48}, "thermal_conductivity": {"method": "Calculated by the harmonic theory of Allen and Feldman, in r²SCAN+rVV10 without spin, by our plane-wave PAW DFT code. That relaxed the cell's atoms again at its volume, to 0.003 eV/Å, and found its force constants by perturbation theory, at 500 eV and Γ. They were interpolated to 4×4×4 wavevectors, with the long-ranged forces of the Born charges. A mode's diffusivity sums its couplings to the others by the heat flux, and we gave that sum's delta function a Gaussian's standard deviation of 1.4 meV, which is four spacings of the lower half of the modes. The modes have Bose–Einstein statistics, and the structure is frozen at every temperature. Anharmonicity, the long free paths of sound waves, any electrons' heat and a film's interfaces are left out.", "known_error": "It usually reads low, and it failed its check on films. For about 55 bulk oxide glasses at room temperature, it gave a median 0.8 of the measured value, and 0.65 to 1.1 for eight in ten. About a quarter of those were measured as diffusivities, which we multiplied by our own heat capacities. For 19 oxide and nitride films the median was 0.8 too, but that range was 0.5 to 1.6, and it predicted the changes between one laboratory's films no better than assuming none. In–Zn and In–Ga–Zn oxides read 0.45 to 0.75, and no oxide of Hf or Zr could be checked. Other temperatures are nearly unchecked, and the cold values can be much lower still, as Si₃N₄'s was at 100 K.", "at_300_k_w_per_m_k": 0.854, "along_x_y_and_z_at_300_k_w_per_m_k": [1.02, 0.874, 0.663], "by_temperature_w_per_m_k": {"100 K": 0.418, "150 K": 0.585, "200 K": 0.702, "250 K": 0.788, "300 K": 0.854, "400 K": 0.944, "500 K": 1.0, "600 K": 1.04}}, "dielectric_response": {"method": "Perturbation theory in r²SCAN+rVV10 by our DFT code, on a shifted 2×2×2 mesh, with the ions' part from the harmonic modes at Γ. One soft mode can dominate that part in a cell.", "known_error": "These weren't themselves checked against measurements. In 356 oxide cells both constants were a median 2% above those of a method in VASP, whose static constant erred by about 25% against measured oxides. That one was 1.6 to 1.8 times too high for five of nine films with much La or Zr, and only 0.4 to 0.6 of the four highest measured constants, those of Nb₂O₅, SrTa₂O₆, LaLuO₃ and a bismuth borate.", "electronic_dielectric_constant": 2.41, "static_dielectric_constant": 5.94, "mean_born_charges_e": {"Ca": 2.35, "N": -1.99, "O": -1.69, "Si": 3.17}}, "run_times": ["r²SCAN+rVV10 relaxation, perturbation theory with a field and Allen–Feldman sums in our DFT code (103 atoms): 431 s on 16 vCPUs (AMD EPYC)."]}